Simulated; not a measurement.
{"formula": "Tb2Sn2O7", "space_group": "Fd-3m", "property": "band gap", "method": {"name": "HSE06, without phonons or spin–orbit coupling, but for the values that name the coupling", "program": "our DFT code"}, "notes": ["Real 4f levels can lie within the gap, and absorb light below it.", "The remaining notes are on the crystal's structure and ground state.", "Tb is calculated as trivalent, with its 4f electrons held in the core, so their moment and levels are left out. Its PAW file is pslibrary's, regenerated with an added f projector that was set by agreement with VASP.", "The ground state's values with spin–orbit coupling are our DFT code's without it, plus the changes that VASP finds in r²SCAN, since our DFT code can't add it with our PAW files that hold 4f electrons in the core."], "values": {"band_gap_eV": 4.54, "gap_type": "direct", "valence_top_at": "Γ", "conduction_bottom_at": "Γ", "least_direct_gap_eV": 4.54, "band_gap_with_spin_orbit_eV": 4.52, "least_direct_gap_with_spin_orbit_eV": 4.52}, "structure": {"origin_choice": 2, "cell": {"a": 10.417}, "sites": [["Tb", "16c", 0, 0, 0], ["Sn", "16d", 0.5, 0.5, 0.5], ["O", "8a", 0.125, 0.125, 0.125], ["O", "48f", 0.4128, 0.125, 0.125]], "relaxed_in": "r²SCAN", "starting_structure": "a calculated one from the Materials Project"}, "ground_state": {"method": "r²SCAN", "program": "our DFT code", "energy_above_hull_meV_per_atom": 0, "band_gap_eV": 3.61, "band_gap_with_spin_orbit_eV": 3.6, "magnetic_order_without_4f_moments": "none"}, "notes_on_the_results": {"notes": ["The gap with spin–orbit coupling is HSE06's, less the 0.02 eV that the coupling takes from the gap in VASP's r²SCAN on this structure. That is only an estimate. The least direct gap with it is estimated in the same way. The coupling can't be added in our DFT code, since our PAW files with 4f electrons in the core are only scalar-relativistic.", "The remaining notes are on the crystal's structure and ground state.", "Tb's filled 4f level can really lie above the anions' bands, and narrow the gap greatly. Tb₂O₃'s measured optical gap is 3.8 eV (quoted by Gillen et al., arXiv:1208.0503), while in our test HSE06 gave 5.1 with Tb's 4f shell frozen."], "on_the_method": {"known_error": "In our tests on crystals other than halides to which it gave 4 to 6 eV, HSE06 missed 14 measured band gaps by 0.4 eV on average, nearly always too narrow, and 28 edges of absorption by as much, either way."}}, "run_times": {"this_property": ["Our DFT code, HSE06 single point with band energies (22 atoms, 16 k-points, bands at 2 k-points): 27 s on 16 vCPUs (AMD EPYC 9R45)."]}}